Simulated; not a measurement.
{"what": "The passage of one Zn atom through monolayer 1H-WSe₂ with one W vacancy.", "series": ["Metals through monolayer 1H-WSe₂ with one W vacancy (the metal changes)", "Zn through openings in monolayer 1H-WSe₂ (the opening changes)", "Zn through sheets with one metal vacancy (the sheet changes)"], "method": "Plane-wave PAW DFT in our DFT code, with a smooth cutoff about 450 eV, Gaussian smearing of 0.01 eV, a dipole correction and a search for lower electronic states at each minimum and top. Structures, and every value that names no other method, are from r²SCAN+rVV10 on Γ alone, at its own lattice constant. The values of HSE06+rVV10, rev-vdW-DF2, RPBE are single points at those structures, and not their own minima or saddles. HSE06's rVV10 has our DFT code's own fitted damping. RPBE has no dispersion. Each value under energies includes the change that r²SCAN+rVV10 gave on a Γ-centred 3×3 k-mesh. The periodic cell is neutral, with one guest, and the sheet free-standing, with no substrate, metal film or field. Energies are static, with no zero-point or thermal terms, and with collinear spin and no spin–orbit coupling.", "search": "The learned potential PET-MAD-S 1.6 proposed the structures: it dropped the atom on up to ten spots of each face (or of one, where they're alike) and put it at 16 random places in the sheet, all within 2.5 Å of the defect's middle. The minima and tops given here were then relaxed in r²SCAN+rVV10, with every atom free and the cell fixed, the tops by a climbing elastic band. The atom was also dropped into the widest channel in r²SCAN+rVV10 itself. The path is the lowest over all those hops, which may be joined through copies by symmetry. Hops that looked far lower than the highest weren't climbed. No path was tried on which the atom stays behind in place of one of the sheet's, so a lower route may exist.", "lab_check": "The barriers are unchecked, as we found no measured one for a metal's passage through a known opening. Against related measurements, mostly on supported sheets or bulk crystals, r²SCAN+rVV10 missed two of our marks. Taking a top under the free atom's energy plus 0.3 eV as passable, it gave 4 of 5 reported outcomes (3 of them inferred with DFT's help), but not the only one that was blocked, Au at bilayer silica. For K on graphene it gave a binding 46% (0.46 eV) stronger, and a height just over 7% lower, than those on graphite, against marks of 25% and 7%. It met our marks on 6 bond lengths in graphene's holes (1.2% off on average; 4 are EXAFS fits of N-doped carbon powders) and on adatoms' sites and magnetism (5 of 6 right, but not Co's site).", "known_errors": "The search can miss a lower path or minimum. A second one, with other random starts and twice the effort, moved 5 of 58 random cases' barriers by over 0.1 eV: one down by 0.4 eV (53%), and four up by 8 to 14%. Another learned potential led DFT to a barrier over 0.1 eV lower in 2 of 27 (by 4 to 5%), and to such a deeper minimum in 1 of 28 (by 7% of its binding). Cells about twice as large moved 10 barriers by 0.05 eV on average (1.5% of their mean, but 45% of the smallest), and their binding energies by up to 7%, though the cases that depend most on the k-mesh weren't among them. In 4 cases VASP, on the same structures, differed by up to 0.02 eV in the barrier (at most 8%) and up to 0.13 eV in the binding energy (29% of that one).", "definitions": "A minimum counts if the guest has pulled none of the sheet's atoms from its place and lies within 3.3 Å of the defect's axis, or else only where no other was found. A landing is the lowest such one that an atom dropped from that side relaxed into, which can lie within the sheet, or at which the proposed paths stopped at over 2.2 Å from the middle on that side, if the way from there has the same top. A barrier is the path's top over that landing, so it leaves out the energy to get away again afterwards. The binding energy is the free atom's and the empty sheet's, less that of the deepest minimum that counts, which needn't lie on the path. A height is over the sheet's middle plane, as that lies about the atom. The solid metal is hcp Zn.", "empty_sheet": {"cell": "W26Se54", "unstrained_lattice_constant_A": 3.299, "faces_are_alike": false, "widest_straight_channel_radius_to_the_nuclei_A": 1.87, "cell_moment_muB": {"r²SCAN+rVV10": 0.0, "HSE06+rVV10": 0.0, "rev-vdW-DF2": 0.0, "RPBE": 0.0}, "highest_filled_and_lowest_empty_level_from_the_upper_vacuum_eV": {"r²SCAN+rVV10": [-5.15, -4.73], "HSE06+rVV10": [-5.41, -4.64]}, "about": "This is the lowest form that was found from starts near the plain cut. One whose atoms have hopped to other sites could be lower.", "largest_move_as_the_opening_relaxed_A": 0.28}, "free_atom_moment_muB": {"r²SCAN+rVV10": 0.0, "HSE06+rVV10": 0.0, "rev-vdW-DF2": 0.0, "RPBE": 0.0}, "outcome": "From above the atom relaxes as far as it does from below, so no barrier was found on the way in. What holds it back is the depth of its minimum. In r²SCAN+rVV10 the opening holds the atom 3.0 eV more tightly than the perfect sheet does, so getting away costs more than passing.", "energies": {"barrier_from_above_eV": {"r²SCAN+rVV10": 0.0}, "barrier_from_below_eV": {"r²SCAN+rVV10": 0.0}, "binding_energy_eV": {"r²SCAN+rVV10": 3.17, "HSE06+rVV10": 3.49, "rev-vdW-DF2": 2.22, "RPBE": 1.73}, "deepest_minimum_over_the_solid_metal_eV": {"r²SCAN+rVV10": -1.48}, "deepest_minimum_over_an_adatom_on_the_perfect_sheet_eV": {"r²SCAN+rVV10": -2.99, "HSE06+rVV10": -3.28, "rev-vdW-DF2": -2.07, "RPBE": -1.85}}, "agreement": {"binding_energy": "The 4 functionals span 1.76 eV (56% of r²SCAN+rVV10's value), and agree on the sign."}, "landing_from_above": {"height_A": 0.01, "nearest_neighbours_A": {"Se": [2.59, 2.59, 2.6, 2.6, 2.62, 2.62]}, "guest_hirshfeld_moment_muB": 0.05, "guest_bader_charge_e": 0.86, "largest_move_of_a_sheet_atom_A": 0.29, "cell_moment_muB": {"r²SCAN+rVV10": 2.0, "HSE06+rVV10": 2.0, "rev-vdW-DF2": 2.0, "RPBE": 2.0}, "highest_filled_and_lowest_empty_level_from_the_upper_vacuum_eV": {"r²SCAN+rVV10": [-5.14, -4.85], "HSE06+rVV10": [-5.39, -4.75]}}, "landing_from_below": {"height_A": -0.0, "nearest_neighbours_A": {"Se": [2.59, 2.59, 2.61, 2.61, 2.61, 2.61]}, "guest_hirshfeld_moment_muB": 0.05, "guest_bader_charge_e": 0.86, "largest_move_of_a_sheet_atom_A": 0.35, "cell_moment_muB": {"r²SCAN+rVV10": 2.0, "HSE06+rVV10": 2.0, "rev-vdW-DF2": 2.0, "RPBE": 2.0}, "highest_filled_and_lowest_empty_level_from_the_upper_vacuum_eV": {"r²SCAN+rVV10": [-5.14, -4.85], "HSE06+rVV10": [-5.39, -4.75]}}, "structures": {"about": "Cartesian positions in Å, from r²SCAN+rVV10, of the guest and of 24 of the sheet's atoms about its way.", "cell": [[14.846, 8.572, 0.0], [-14.846, 8.572, 0.0], [0.0, 0.0, 17.0]], "empty": ["W 3.34 -0.06 0.00", "Se 5.00 -0.96 -1.69", "Se -3.28 1.87 1.69", "Se -3.23 1.89 -1.60", "Se 1.62 -0.92 1.52", "Se 1.77 -1.02 -1.77", "W -1.61 2.90 0.11", "Se 0.00 2.09 1.87", "Se 0.00 1.78 -1.42", "Se -1.64 4.77 -1.61", "W 1.61 2.90 0.11", "Se 3.28 1.87 1.69", "Se 3.23 1.90 -1.60", "Se 1.64 4.77 -1.61", "W -1.73 -2.85 -0.11", "Se 0.00 -3.72 1.54", "Se 0.00 -3.79 -1.74", "W 1.73 -2.85 -0.12", "Se 3.31 -3.81 1.62", "Se -3.31 -3.81 1.62", "Se -4.99 -0.96 -1.69", "W -3.34 -0.06 0.00", "Se -1.63 -0.92 1.52", "Se -1.76 -1.02 -1.76"], "landing_from_above": ["Zn 0.00 -0.04 0.01", "W 3.42 -0.02 0.00", "Se 5.02 -0.97 -1.68", "Se -3.30 1.90 1.65", "Se -3.29 1.90 -1.65", "Se 1.77 -1.00 1.66", "Se 1.77 -1.00 -1.66", "W -1.67 2.93 0.00", "Se 0.00 1.96 1.66", "Se 0.00 1.95 -1.65", "Se -1.65 4.80 -1.68", "W 1.67 2.93 0.00", "Se 3.30 1.90 1.65", "Se 3.29 1.90 -1.65", "Se 1.65 4.80 -1.68", "W -1.78 -2.89 0.00", "Se 0.00 -3.74 1.62", "Se 0.00 -3.74 -1.63", "W 1.78 -2.89 0.00", "Se 3.36 -3.85 1.69", "Se -3.36 -3.85 1.69", "Se -5.02 -0.97 -1.68", "W -3.42 -0.02 0.00", "Se -1.77 -1.00 1.66", "Se -1.77 -1.00 -1.66"], "landing_from_below": ["Zn 0.03 0.02 0.00", "W 3.39 -0.10 0.00", "Se 5.01 -0.99 -1.69", "Se -3.29 1.90 1.65", "Se -3.29 1.90 -1.65", "Se 1.75 -1.03 1.66", "Se 1.75 -1.03 -1.66", "W -1.69 2.97 0.00", "Se -0.02 2.03 1.66", "Se -0.02 2.03 -1.66", "Se -1.66 4.83 -1.68", "W 1.61 2.99 0.00", "Se 3.24 1.87 1.63", "Se 3.24 1.87 -1.63", "Se 1.65 4.83 -1.69", "W -1.70 -2.91 0.00", "Se 0.00 -3.80 1.65", "Se 0.00 -3.80 -1.65", "W 1.73 -2.95 0.00", "Se 3.35 -3.86 1.68", "Se -3.33 -3.83 1.68", "Se -4.98 -0.97 -1.68", "W -3.37 -0.02 0.00", "Se -1.69 -0.98 1.66", "Se -1.70 -0.98 -1.66"]}, "run_times": ["relaxation with r²SCAN+rVV10 in our DFT code (3 atoms): 8 s on 8 vCPUs (AMD EPYC).", "starting structures, relaxed by the learned potential PET-MAD-S 1.6 (80 atoms): 45 s on 4 vCPUs (AMD EPYC).", "r²SCAN+rVV10 relaxations in our DFT code, with searches for lower electronic states, 27 runs (80 to 81 atoms): 159 to 1,409 s each on 16 vCPUs (AMD EPYC, Intel Xeon).", "a search for resting places and paths, by the learned potential PET-MAD-S 1.6 (81 atoms): 106 s on 8 vCPUs (AMD EPYC).", "single points in our DFT code, with searches for lower electronic states, by r²SCAN+rVV10, rev-vdW-DF2, RPBE, 4 runs (1 to 81 atoms): 27 to 2,776 s each on 16 vCPUs (AMD EPYC, AMD EPYC 9755, Intel Xeon).", "HSE06+rVV10 single point in our DFT code, started from r²SCAN+rVV10's, with searches for lower electronic states, 2 runs (81 atoms): 2,891 to 5,688 s each on 16 vCPUs (Intel Xeon).", "HSE06+rVV10 single point in our DFT code, started from r²SCAN+rVV10's, with searches for lower electronic states, 2 runs (1 to 80 atoms): 12 to 51 s each on one H200.", "r²SCAN+rVV10 relaxation of the solid metal in our DFT code (2 atoms): 20 s on 8 vCPUs (AMD EPYC)."]}